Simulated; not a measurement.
{"formula": "NbPt12Sn3", "space_group": "P4/mmm", "property": "Bader charges", "method": {"name": "r²SCAN, with Bader's analysis of the density", "program": "our DFT code", "known_error": "In our tests on over 100 crystals, our DFT code's and VASP's mean charges of an element differed by 0.01 e in the median, and by about 0.3 e at most, in perchlorates, where our DFT code's match a calculation with all the electrons."}, "notes": ["A Bader charge is not an oxidation state: in a salt it's usually smaller, and in an alloy it also counts how the atoms share the space.", "Our own script averages the atoms' charges, and gives any maximum of the density on a bond between two like atoms of a non-metal or metalloid to those atoms.", "Electrons between the atoms, as in an electride, count as an atom's unless the density has a maximum there.", "The values leave out spin–orbit coupling."], "structure": {"cell": {"a": 4.006, "c": 16.13}, "sites": [["Nb", "1a", 0, 0, 0], ["Pt", "1c", 0.5, 0.5, 0], ["Pt", "1d", 0.5, 0.5, 0.5], ["Pt", "2h", 0.5, 0.5, 0.2458], ["Pt", "4i", 0, 0.5, 0.1184], ["Pt", "4i", 0, 0.5, 0.374], ["Sn", "1b", 0, 0, 0.5], ["Sn", "2g", 0, 0, 0.2518]], "relaxed_in": "r²SCAN", "starting_structure": "a calculated one from the Alexandria database"}, "values": {"mean_charges_e": {"Nb": 1.77, "Pt": -0.45, "Sn": 1.2}, "mean_basin_volumes_Å3": {"Nb": 11.5, "Pt": 17.2, "Sn": 13.8}}, "ground_state": {"method": "r²SCAN", "program": "our DFT code", "energy_above_hull_meV_per_atom": 13, "magnetic_order": "none"}, "run_times": {"this_property": ["Our DFT code, r²SCAN single point with Bader charges (16 atoms, 864 k-points): 37 s on 16 vCPUs (Intel Xeon)."]}}